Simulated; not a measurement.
{"formula": "SrMg2MnSe4", "space_group": "Cmcm", "property": "refractive index and optical absorption", "method": {"name": "r²SCAN by independent particles, moved to HSE06's gap, without excitons, local fields, phonons or spin–orbit coupling", "program": "dft", "known_error": "We have no test on magnets, and in our tests on 54 other crystals with direct gaps over 1.2 eV, it missed the refractive index measured below the gap by 3% on average."}, "notes": ["In a magnet one shift for all transitions is crude, and those within an ion's own shell, which colour many such crystals, are missing. Its magnetic order, with its orbitals, has less symmetry than the given structure, and so adds to any difference between polarisations. Domains, or warmth, would average that part out.", "The onsets share the error of HSE06's gap. In our tests on eight chalcogenides of divalent manganese, HSE06 missed the measured gap by 0.3 eV on average, and was about 1 eV too narrow in the one oxide.", "The remaining notes are on the crystal's structure and ground state.", "r²SCAN can choose the wrong magnetic order, or give one to a crystal that really has none."], "caution": "Some of these results are doubtful; see the notes after them.", "values": {"refractive_index_at_long_wavelengths": 2.4, "electronic_permittivity": 5.75, "refractive_index_at_589_nm": 2.55, "refractive_index_at_589_nm_by_polarisation": {"along a": 2.56, "along b": 2.53, "along c": 2.55}, "birefringence_at_long_wavelengths": 0.017, "birefringence_at_589_nm": 0.023, "abbe_number": 12, "onset_of_direct_absorption_at_1_per_μm_eV": 3.11, "onset_above_band_gap_eV": 0.34, "onset_of_direct_absorption_at_10_per_μm_eV": 3.44, "direct_absorption_at_589_nm_per_μm": 0, "efficiency_of_an_ideal_solar_cell_0.5_μm_thick_by_direct_absorption_percent": 3.8}, "structure": {"cell": {"a": 4.023, "b": 13.53, "c": 13.909}, "sites": [["Sr", "4c", 0, 0.1265, 0.25], ["Mg", "8f", 0, 0.3747, 0.0497], ["Mn", "4c", 0, 0.8504, 0.25], ["Se", "4a", 0, 0, 0], ["Se", "4c", 0, 0.4543, 0.25], ["Se", "8f", 0, 0.2621, 0.611]], "relaxed_in": "r²SCAN", "starting_structure": "a calculated one from the Alexandria database"}, "ground_state": {"method": "r²SCAN", "program": "dft", "energy_above_hull_meV_per_atom": 92, "magnetic_order": "antiferromagnetic"}, "notes_on_the_results": {"notes": ["Every transition is moved up by 0.63 eV, which makes the least direct gap 2.88 eV, as in HSE06. The band gap in HSE06 is 2.78 eV, and without phonons nothing is absorbed between the two.", "The transition across r²SCAN's least direct gap is weak: its Kane energy 2|p|²/m is 0.03 eV, as a mean over polarisations (0.00 along a, 0.00 along b and 0.09 along c). The first transition at that point whose mean Kane energy is 1 eV or more lies 1.26 eV higher.", "Some polarisation reaches 1 per μm at 3.04 eV, and at 3.20 eV all of them do, a spread of 0.17 eV. By axis, it is first reached at 3.11 eV along a, 3.18 eV along b and 3.04 eV along c.", "Up to 10 eV, the mean ε₂, smoothed by 0.1 eV, has a peak of 8.5 at 6.0 eV.", "Sunlight (AM1.5G) offers 3.3 mA/cm² above the band gap of 2.78 eV, of which a film 500 nm thick on a mirror, with no reflection at its front, absorbs 1.7 by direct transitions. With only the radiative loss of a perfect absorber with that gap, a film's efficiency would be 3.8%.", "The order of its spins splits polarisations that the given structure makes alike, so the spread of the onsets is unsure, and the birefringence may owe something to that order.", "The remaining notes are on the crystal's structure and ground state.", "Without a U, the gap in r²SCAN of a compound with moments on an open d shell can be several times too narrow."]}, "run_times": {"this_property": ["HSE06 single point with band energies (32 atoms, 12 k-points, bands at 7 k-points, spin-polarised): 83 s on 32 vCPUs (AMD EPYC).", "r²SCAN single point with independent-particle optics (32 atoms, 48 k-points, 397 bands, k·p interpolation between the k-points, spin-polarised): 4.2 min on 16 vCPUs (AMD EPYC).", "r²SCAN single point with independent-particle optics (32 atoms, 48 k-points, 1 k-point for the optics, 94 empty bands, spin-polarised): 86 s on 16 vCPUs (AMD EPYC).", "Together these used 2.2 vCPU-hours."]}}